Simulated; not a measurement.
{"formula": "CaLa4Au5", "space_group": "P4/mmm", "property": "orbital make-up of the electronic states", "method": {"name": "r²SCAN, with Löwdin's projections of the states", "program": "our DFT code", "known_error": "In our tests on 61 crystals, our DFT code and VASP agreed within 0.05 eV on a centre and 1 point on a share nine times in ten, but another choice of orbitals often changes a share by 10 to 60% of itself, and typically moves a centre by 0.1 eV, or by 0.3 for an early metal's d and 0.7 for a metal's p."}, "notes": ["Our DFT code projects the states on free atoms' orbitals, made orthogonal by Löwdin's method, and our own script averages over energy, so counts and shares are approximate.", "A shell's centre is the mean energy of the middle 80% of its filled states, over all its element's atoms, and its marks are the means around their 10% and 90% points. Its count includes its share of the bonds, so a formally empty shell has one too.", "Energies are from the Fermi level, and states are counted down to −12 eV, or −17 for La 5d. A shell may have gaps between its marks, so its centre is a mean and needn't be a level. Weight in a distant band can pull a mark far out, and the centre too.", "Densities of states are of both spins, and are converged to about 5%, except beside narrow peaks and in dips. Those at the Fermi level are averaged over about 0.1 eV, so beside a steep edge they take in its tail.", "The rest of the states lies in shells that aren't named, such as most elements' outer s, or in no orbital, as between the atoms. Most metals' empty p shells aren't projected on, so their neighbours' counts and shares take in part of that weight.", "The empty d shell of Ca is projected on for the shares, and not for the counts.", "The d shells of Ca and La are wide enough to take in part of the neighbours' states, so their weight in the filled states and at the Fermi level can be too high.", "The f shell of La is empty in the free atom, so its count is mixed in from other states, and its weight in the filled states and at the Fermi level depends much on the projection.", "These states are calculated without spin–orbit coupling, which would split Au 5d."], "values": {"filled_shells": {"La 5d": {"electrons_per_atom": 2.3, "centre_eV": -2.43, "lower_mark_eV": -5.3, "upper_mark_eV": -0.2}, "La 4f": {"electrons_per_atom": 0.2, "centre_eV": -2.13, "lower_mark_eV": -5.0, "upper_mark_eV": -0.1}, "Au 5d": {"electrons_per_atom": 9.6, "centre_eV": -4.82, "lower_mark_eV": -5.3, "upper_mark_eV": -4.1}}, "states_at_the_fermi_level_per_eV_per_atom": 0.73, "mean_states_per_eV_per_atom_in_ranges_from_the_fermi_level": {"−1.5 to 0 eV": 0.56, "−0.3 to 0 eV": 0.75, "0 to 0.3 eV": 0.79, "0 to 1.5 eV": 1.17}, "shares_at_the_fermi_level_percent": {"La 5d": 53, "La 4f": 7, "Au 5d": 6, "Ca 3d": 6, "the rest": 27}, "states_at_the_fermi_level_per_eV_per_atom_of_its_element": {"Ca 3d": 0.41, "La 5d": 0.97, "La 4f": 0.14, "Au 5d": 0.09}}, "structure": {"cell": {"a": 3.749, "c": 18.699}, "sites": [["Ca", "1a", 0, 0, 0], ["La", "2g", 0, 0, 0.1947], ["La", "2g", 0, 0, 0.3987], ["Au", "1d", 0.5, 0.5, 0.5], ["Au", "2h", 0.5, 0.5, 0.098], ["Au", "2h", 0.5, 0.5, 0.2975]], "relaxed_in": "r²SCAN", "starting_structure": "a calculated one from the Alexandria database"}, "ground_state": {"method": "r²SCAN", "program": "our DFT code", "energy_above_hull_meV_per_atom": 60, "magnetic_order": "none"}, "notes_on_the_results": {"notes": ["Within 1.5 eV of the Fermi level the density of states, per eV and atom and averaged over about 0.1 eV, is highest (2.39) at the upper end of that range. Within 1.5 eV of the Fermi level it is lowest (0.20) at the lower end of that range."]}, "run_times": {"this_property": ["Our DFT code, r²SCAN single point with density of states, 2 runs (10 atoms, 300 k-points, 1,296-point k-mesh for the density of states): 38 to 40 s each on 16 vCPUs (Intel Xeon).", "Of these, the runs added for the analysis of the shells (methods run: r²SCAN) used 11 vCPU-minutes.", "Of these, the runs added for the analysis of the Fermi level (methods run: r²SCAN) used 10 vCPU-minutes.", "A calculation may also rest on runs that weren't added for it."]}}